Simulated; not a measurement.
{"material": "amorphous Ge₂₁Si₁₈S₆₁", "nominal_atomic_percent": {"Ge": 21.0, "S": 61.0, "Si": 18.0}, "how_its_cells_were_made": "A learned potential (a NEP) cooled 6 melts of about 100 atoms (starting temperature 1200 K) at 0.7 K/ps, under 0.3 GPa, and another, PET-MAD, annealed them. VASP, in r²SCAN+rVV10 without spin, then relaxed each glass's atoms and volume at 0 K. The melts were cooled under a load, which was chosen to bring six trial glasses near their measured densities. So fast a quench leaves more disorder than a real glass has, and the composition may really crystallise or unmix.", "cells": 6, "density": {"method": "The volume that VASP's r²SCAN+rVV10 gave after the learned potential's quench.", "known_error": "It was about 4% under the measured density in 32 chalcogenide glasses and films.", "g_per_cm3": 2.54}, "thermal_conductivity": {"method": "Calculated by the harmonic theory of Allen and Feldman, in r²SCAN+rVV10 without spin, by our plane-wave PAW DFT code. That relaxed each cell's atoms again at its volume, to 0.003 eV/Å, and found its force constants by perturbation theory, at 300 eV and Γ. They were interpolated to 4×4×4 wavevectors, with the long-ranged forces of the Born charges. A mode's diffusivity sums its couplings to the others by the heat flux, and we gave that sum's delta function a Gaussian's standard deviation of 0.7 to 0.71 meV, which is four spacings of the lower half of the modes. The modes have Bose–Einstein statistics, and the structure is frozen at every temperature. Anharmonicity, the long free paths of sound waves, any electrons' heat and a film's interfaces are left out.", "known_error": "It usually reads low, and it failed its check on changes. For about 35 chalcogenide glasses and films at room temperature, it gave a median of about 0.75 of the measured value, and 0.6 to 1.15 for eight in ten. Most bulk selenides read about 0.7, as did Ge₂Sb₂Te₅, the best-measured film, while one laboratory's films and two Te-rich glasses mostly read high. It followed the changes among bulk Ge–Ga–Se glasses, but among like tellurides it did worse than assuming none. Other temperatures are unchecked, and many such glasses soften or crystallise below 600 K.", "numerical_tests": "In tests on about ten chalcogenide cells, another k-point moved the value at 300 K by up to 4%, and the recommended 500 eV by about 1% at most. Leaving out the Born charges' forces lowered it by 2 to 6%. VASP's force constants, with our own sum, gave 7% more in one cell. Twice the atoms moved GeSe₂'s by −1 ± 3%.", "at_300_k_w_per_m_k": 0.22, "its_standard_error_over_the_cells": 0.01, "by_cell_at_300_k_w_per_m_k": {"1": 0.194, "2": 0.231, "3": 0.2, "4": 0.203, "5": 0.238, "6": 0.255}, "thermal_diffusivity_at_300_k_mm2_per_s": 0.162, "by_temperature_w_per_m_k": {"100 K": 0.173, "150 K": 0.196, "200 K": 0.208, "250 K": 0.215, "300 K": 0.22, "400 K": 0.226, "500 K": 0.228, "600 K": 0.23}}, "minimum_thermal_conductivity": {"method": "Cahill and Pohl's formula, for comparison, with the speeds of sound from Voigt's averages of VASP's r²SCAN+rVV10 elastic constants. For those a learned potential proposed how the ions follow a strain.", "known_error": "It reads high. For about 35 chalcogenides, the value at 300 K was a median 1.3 times the measured one, and 1.1 to 2.1 for eight in ten. Such cells' Young's moduli average about 14% under the measured ones, so the speeds are probably a little low.", "longitudinal_and_transverse_speeds_km_per_s": [3.09, 1.74], "at_300_k_w_per_m_k": 0.4, "at_high_temperature_w_per_m_k": 0.42}, "thermodynamics": {"method": "Our harmonic sums over the same r²SCAN+rVV10 modes of our DFT code, at constant volume.", "known_error": "They weren't checked against measurements. They leave out anharmonicity, expansion, the glass transition and the configurational entropy.", "heat_capacity_j_per_g_k": {"100 K": 0.297, "150 K": 0.395, "200 K": 0.462, "250 K": 0.506, "300 K": 0.535, "400 K": 0.57, "500 K": 0.589, "600 K": 0.599}, "vibrational_entropy_at_300_k_j_per_k_and_mole_of_atoms": 28.8, "zero_point_energy_mev_per_atom": 47.5}, "vibrations": {"method": "Our sums over the same harmonic r²SCAN+rVV10 modes and Allen–Feldman diffusivities of our DFT code, with the cells pooled. A participation ratio is 1 where all atoms share a mode's energy equally.", "known_error": "They weren't checked against measurements. In four cells of various glasses, VASP's wavenumbers agreed within about 5 cm⁻¹ (root mean square). So small a cell describes the lowest band poorly, and overstates a localised mode's participation ratio.", "columns": ["per cent of the modes", "their mean diffusivity in mm²/s", "per cent of the conductivity at 300 K", "their mean participation ratio at Γ", "per cent of the infrared intensity at Γ, by the Born charges of every cell"], "by_wavenumber_per_cm": {"0 to 50": [7.0, 0.497, 25.1, 0.41, 0.4], "50 to 100": [13.9, 0.3, 30.0, 0.41, 1.5], "100 to 150": [14.7, 0.195, 20.2, 0.4, 2.8], "150 to 200": [11.4, 0.125, 9.8, 0.37, 3.7], "200 to 250": [9.0, 0.073, 4.3, 0.27, 3.8], "250 to 300": [6.2, 0.05, 1.9, 0.15, 7.4], "300 to 350": [7.2, 0.047, 2.0, 0.11, 10.9], "350 to 400": [8.4, 0.046, 2.1, 0.14, 10.6], "400 to 450": [6.7, 0.019, 0.6, 0.09, 5.7], "450 to 500": [2.7, 0.06, 0.8, 0.09, 18.8], "500 to 550": [5.2, 0.08, 1.8, 0.1, 21.0], "550 to 600": [5.6, 0.052, 1.2, 0.1, 10.8], "600 to 650": [1.9, 0.023, 0.2, 0.08, 2.6]}}, "dielectric_response": {"method": "Perturbation theory in r²SCAN+rVV10 by our DFT code, on one shifted k-point, with the ions' part from the harmonic modes at Γ. One soft mode can dominate that part in a cell, so these are medians over every cell.", "known_error": "These weren't checked against measurements, and defect levels in a quenched cell's gap can inflate them. In 99 chalcogenide cells the electronic constant was a median 6% above that of a method in VASP, and the static one 9%. In cell 2, the program warned that the k-points may be too few for this response.", "electronic_dielectric_constant": 5.16, "static_dielectric_constant": 8.52, "mean_born_charges_e": {"Ge": 2.06, "S": -1.45, "Si": 2.5}}, "run_times": ["r²SCAN+rVV10 relaxation, perturbation theory with a field and Allen–Feldman sums in our DFT code, 6 runs (100 atoms): 479 to 590 s each on 16 vCPUs (AMD EPYC)."]}